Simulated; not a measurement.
{"formula": "Sc4C2Sb", "space_group": "Cmcm", "property": "Bader charges", "method": {"name": "r²SCAN, with Bader's analysis of the density", "program": "our DFT code", "known_error": "In our tests on over 100 crystals, our DFT code's and VASP's mean charges of an element differed by 0.01 e in the median, and by about 0.3 e at most, in perchlorates, where our DFT code's match a calculation with all the electrons."}, "notes": ["Sites are numbered by element in the order of the structure's list, and are given only where an element's atoms differ by 0.05 e or more.", "A Bader charge is not an oxidation state: in a salt it's usually smaller, and in an alloy it also counts how the atoms share the space.", "Our own script averages the atoms' charges, and gives any maximum of the density on a bond between two like atoms of a non-metal or metalloid to those atoms.", "Electrons between the atoms, as in an electride, count as an atom's unless the density has a maximum there.", "The values leave out spin–orbit coupling.", "The remaining notes are on the crystal's structure and ground state.", "r²SCAN can give a metal moments that are too large, or that the real one lacks, and can choose the wrong order."], "values": {"mean_charges_e": {"Sc": 1.56, "C": -2.23, "Sb": -1.73}, "charges_of_unlike_sites_e": {"Sc1": 1.76, "Sc2": 1.35, "Sc3": 1.57}, "mean_basin_volumes_Å3": {"Sc": 11.5, "C": 19.3, "Sb": 35.4}, "electrons_outside_the_atoms_per_formula_unit": 0.06}, "structure": {"cell": {"a": 3.507, "b": 11.481, "c": 11.977}, "sites": [["Sc", "4a", 0, 0, 0], ["Sc", "4c", 0, 0.411, 0.25], ["Sc", "8f", 0, 0.2576, 0.5997], ["C", "8f", 0, 0.365, 0.0583], ["Sb", "4c", 0, 0.1097, 0.25]], "relaxed_in": "r²SCAN", "starting_structure": "a calculated one from the Alexandria database"}, "ground_state": {"method": "r²SCAN", "program": "our DFT code", "energy_above_hull_meV_per_atom": 31, "magnetic_order": "antiferromagnetic"}, "notes_on_the_results": {"notes": ["The density has maxima away from the nuclei, whose 0.06 electrons per formula unit belong to no atom."]}, "run_times": {"this_property": ["Our DFT code, r²SCAN single point with Bader charges (28 atoms, 240 k-points, spin-polarised): 2.2 min on 16 vCPUs (AMD EPYC)."]}}